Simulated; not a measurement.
{"series": "Ions by the loss of F from CFX3, in the gas", "what_changes": "the ligand X", "about": "These values are gathered from the members' own records, and the series may have further members that aren't given here. A pair of members is compared in the methods that have both. The methods disagree on it if two put it in opposite orders, each by more than any stated margin, and it's otherwise too close to tell if one is within that margin. Signs are counted likewise. A percentage is null where the mean size is within the margin. Agreement between methods doesn't show that they're right.", "quantities": [{"quantity": "the threshold at 0 K of dissociative attachment, with the electron on what is lost, in eV", "methods_and_checks": ["A threshold is the least energy that an electron has to bring for the parts at rest, with no barrier or resonance calculated, and a negative one means that the step gives out energy. Single points in PySCF, in a triple-zeta basis with diffuse functions (quadruple zeta for CCSD(T)), on ωB97X-D3(BJ) structures, with a shared spin–orbit shift and, unless the value is vertical, zero-point energy. A member may never have been made. Each ion has the lowest form that any start reached. Other isomers weren't searched for, and may lie lower. Thresholds of attachment aren't checked against measurements."], "members": [{"member": "e⁻ + CH3F → CH3 + F⁻ (X = H)", "ωB97M-V": 1.39, "PBE0-D3(BJ)": 1.39, "r²SCAN-D4": 1.23, "B2GP-PLYP-D3(BJ)": 1.26, "CCSD(T)": 1.33}, {"member": "e⁻ + CFCl3 → CCl3 + F⁻ (X = Cl)", "ωB97M-V": 1.2, "PBE0-D3(BJ)": 1.1, "r²SCAN-D4": 1.06, "B2GP-PLYP-D3(BJ)": 1.02, "CCSD(T)": 1.16}, {"member": "e⁻ + CFBr3 → CBr3 + F⁻ (X = Br)", "ωB97M-V": 1.15, "PBE0-D3(BJ)": 1.05, "r²SCAN-D4": 1.03, "B2GP-PLYP-D3(BJ)": 0.97, "CCSD(T)": 1.06}, {"member": "e⁻ + CFI3 → CI3 + F⁻ (X = I)", "ωB97M-V": 0.94, "PBE0-D3(BJ)": 0.86, "r²SCAN-D4": 0.82, "B2GP-PLYP-D3(BJ)": 0.77, "CCSD(T)": 0.81}], "agreement": {"margin": 0.05, "all methods": {"on_each_member's_sign": {"agree": 4, "disagree": 0}, "on_each_pair's_order": {"agree": 5, "disagree": 0, "too_close_to_tell": 1}}, "PBE0-D3(BJ) against ωB97M-V": {"on_each_member's_sign": {"agree": 4, "disagree": 0}, "on_each_pair's_order": {"agree": 5, "disagree": 0, "too_close_to_tell": 1}, "mean_difference": -0.07, "mean_absolute_difference_as_percent_of_the_mean_size": 6.0, "mean_absolute_difference_in_changes_between_members_as_percent_of_their_mean_size": 22.9}, "r²SCAN-D4 against ωB97M-V": {"on_each_member's_sign": {"agree": 4, "disagree": 0}, "on_each_pair's_order": {"agree": 5, "disagree": 0, "too_close_to_tell": 1}, "mean_difference": -0.135, "mean_absolute_difference_as_percent_of_the_mean_size": 11.5, "mean_absolute_difference_in_changes_between_members_as_percent_of_their_mean_size": 10.0}, "B2GP-PLYP-D3(BJ) against ωB97M-V": {"on_each_member's_sign": {"agree": 4, "disagree": 0}, "on_each_pair's_order": {"agree": 5, "disagree": 0, "too_close_to_tell": 1}, "mean_difference": -0.165, "mean_absolute_difference_as_percent_of_the_mean_size": 14.1, "mean_absolute_difference_in_changes_between_members_as_percent_of_their_mean_size": 11.4}, "CCSD(T) against ωB97M-V": {"on_each_member's_sign": {"agree": 4, "disagree": 0}, "on_each_pair's_order": {"agree": 5, "disagree": 0, "too_close_to_tell": 1}, "mean_difference": -0.08, "mean_absolute_difference_as_percent_of_the_mean_size": 6.8, "mean_absolute_difference_in_changes_between_members_as_percent_of_their_mean_size": 21.4}}}, {"quantity": "the threshold at 0 K of dissociative ionisation, in eV", "methods_and_checks": ["A threshold is the least energy that an electron has to bring for the parts at rest, with no barrier or resonance calculated, and a negative one means that the step gives out energy. Single points in PySCF, in a triple-zeta basis with diffuse functions (quadruple zeta for CCSD(T)), on ωB97X-D3(BJ) structures, with a shared spin–orbit shift and, unless the value is vertical, zero-point energy. A member may never have been made. Each ion has the lowest form that any start reached. Other isomers weren't searched for, and may lie lower. The check that follows covers only the members that are marked as within it. On 16 measured thresholds of dissociative ionisation (of halomethanes, three hydrides and three carbonyls), ωB97M-V is off by a mean of 0.25 eV (2.1%), which passes the limit of 3% that was set beforehand, as do its trends."], "members": [{"member": "e⁻ + CH3F → CH3⁺ + F + 2 e⁻ (X = H)", "note": "It's within the check.", "ωB97M-V": 14.46, "PBE0-D3(BJ)": 14.6, "r²SCAN-D4": 14.67, "B2GP-PLYP-D3(BJ)": 14.39, "CCSD(T)": 14.48}, {"member": "e⁻ + CFBr3 → CBr3⁺ + F + 2 e⁻ (X = Br)", "note": "It's within the check.", "ωB97M-V": 12.27, "PBE0-D3(BJ)": 12.1, "r²SCAN-D4": 12.1, "B2GP-PLYP-D3(BJ)": 12.06, "CCSD(T)": 12.23}, {"member": "e⁻ + CFI3 → CI3⁺ + F + 2 e⁻ (X = I)", "note": "It's within the check.", "ωB97M-V": 11.81, "PBE0-D3(BJ)": 11.56, "r²SCAN-D4": 11.55, "B2GP-PLYP-D3(BJ)": 11.47, "CCSD(T)": 11.62}], "agreement": {"margin": 0.05, "all methods": {"on_each_member's_sign": {"agree": 3, "disagree": 0}, "on_each_pair's_order": {"agree": 3, "disagree": 0}}, "PBE0-D3(BJ) against ωB97M-V": {"on_each_member's_sign": {"agree": 3, "disagree": 0}, "on_each_pair's_order": {"agree": 3, "disagree": 0}, "mean_difference": -0.0933, "mean_absolute_difference_as_percent_of_the_mean_size": 1.5, "mean_absolute_difference_in_changes_between_members_as_percent_of_their_mean_size": 14.7}, "r²SCAN-D4 against ωB97M-V": {"on_each_member's_sign": {"agree": 3, "disagree": 0}, "on_each_pair's_order": {"agree": 3, "disagree": 0}, "mean_difference": -0.0733, "mean_absolute_difference_as_percent_of_the_mean_size": 1.7, "mean_absolute_difference_in_changes_between_members_as_percent_of_their_mean_size": 17.7}, "B2GP-PLYP-D3(BJ) against ωB97M-V": {"on_each_member's_sign": {"agree": 3, "disagree": 0}, "on_each_pair's_order": {"agree": 3, "disagree": 0}, "mean_difference": -0.207, "mean_absolute_difference_as_percent_of_the_mean_size": 1.6, "mean_absolute_difference_in_changes_between_members_as_percent_of_their_mean_size": 10.2}, "CCSD(T) against ωB97M-V": {"on_each_member's_sign": {"agree": 3, "disagree": 0}, "on_each_pair's_order": {"agree": 3, "disagree": 0}, "mean_difference": -0.07, "mean_absolute_difference_as_percent_of_the_mean_size": 0.6, "mean_absolute_difference_in_changes_between_members_as_percent_of_their_mean_size": 7.9}}}, {"quantity": "the threshold at 0 K of dissociative attachment, with the electron on what remains, in eV", "methods_and_checks": ["A threshold is the least energy that an electron has to bring for the parts at rest, with no barrier or resonance calculated, and a negative one means that the step gives out energy. Single points in PySCF, in a triple-zeta basis with diffuse functions (quadruple zeta for CCSD(T)), on ωB97X-D3(BJ) structures, with a shared spin–orbit shift and, unless the value is vertical, zero-point energy. A member may never have been made. Each ion has the lowest form that any start reached. Other isomers weren't searched for, and may lie lower. Thresholds of attachment aren't checked against measurements."], "members": [{"member": "e⁻ + CH3F → CH3⁻ + F (X = H)", "ωB97M-V": 4.67, "PBE0-D3(BJ)": 4.69, "r²SCAN-D4": 4.65, "B2GP-PLYP-D3(BJ)": 4.66, "CCSD(T)": 4.62}, {"member": "e⁻ + CFBr3 → CBr3⁻ + F (X = Br)", "ωB97M-V": 2.2, "PBE0-D3(BJ)": 2.11, "r²SCAN-D4": 2.05, "B2GP-PLYP-D3(BJ)": 2.06, "CCSD(T)": 2.02}, {"member": "e⁻ + CFI3 → CI3⁻ + F (X = I)", "ωB97M-V": 1.9, "PBE0-D3(BJ)": 1.76, "r²SCAN-D4": 1.71, "B2GP-PLYP-D3(BJ)": 1.74, "CCSD(T)": 1.69}], "agreement": {"margin": 0.05, "all methods": {"on_each_member's_sign": {"agree": 3, "disagree": 0}, "on_each_pair's_order": {"agree": 3, "disagree": 0}}, "PBE0-D3(BJ) against ωB97M-V": {"on_each_member's_sign": {"agree": 3, "disagree": 0}, "on_each_pair's_order": {"agree": 3, "disagree": 0}, "mean_difference": -0.07, "mean_absolute_difference_as_percent_of_the_mean_size": 2.9, "mean_absolute_difference_in_changes_between_members_as_percent_of_their_mean_size": 5.8}, "r²SCAN-D4 against ωB97M-V": {"on_each_member's_sign": {"agree": 3, "disagree": 0}, "on_each_pair's_order": {"agree": 3, "disagree": 0}, "mean_difference": -0.12, "mean_absolute_difference_as_percent_of_the_mean_size": 4.1, "mean_absolute_difference_in_changes_between_members_as_percent_of_their_mean_size": 6.1}, "B2GP-PLYP-D3(BJ) against ωB97M-V": {"on_each_member's_sign": {"agree": 3, "disagree": 0}, "on_each_pair's_order": {"agree": 3, "disagree": 0}, "mean_difference": -0.103, "mean_absolute_difference_as_percent_of_the_mean_size": 3.5, "mean_absolute_difference_in_changes_between_members_as_percent_of_their_mean_size": 5.4}, "CCSD(T) against ωB97M-V": {"on_each_member's_sign": {"agree": 3, "disagree": 0}, "on_each_pair's_order": {"agree": 3, "disagree": 0}, "mean_difference": -0.147, "mean_absolute_difference_as_percent_of_the_mean_size": 5.0, "mean_absolute_difference_in_changes_between_members_as_percent_of_their_mean_size": 5.8}}}]}